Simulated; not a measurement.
{"formula": "Ba4Nb2TeO12", "space_group": "R3m", "property": "point defect", "of": {"defect": "Nb vacancy", "site": ["Nb", "3a", 0, 0, 0.2854]}, "method": {"name": "HSE06 supercell at one k-point, with the atoms held where r²SCAN left them after a search in PBEsol, and corrected for its size", "program": "VASP 6.6.1, with our DFT code for the band gap and the permittivities, and pydefect 0.10.1 for the correction"}, "notes": ["Only the nearest neighbours are listed, so longer bonds may be left out.", "The remaining notes are on the crystal's structure and ground state.", "In a wide-gap oxide of Ti, V, Nb, Ta, Mo or W, the gap in r²SCAN is typically 0 to 15% below the measured edge of absorption, by our tests."], "caution": "Some of these results are doubtful; see the notes after them.", "values": {"host_band_gap_eV": 4.43, "stable_charges": [1, 0, -2, -5], "further_charges_may_be_stable": true, "transition_levels": [{"charges": "+1/0", "above_valence_band_eV": 0.75, "below_conduction_band_eV": 3.68}, {"charges": "0/-2", "above_valence_band_eV": 1.57, "below_conduction_band_eV": 2.86}, {"charges": "-2/-5", "above_valence_band_eV": 1.67, "below_conduction_band_eV": 2.76}]}, "structure": {"cell": {"a": 5.793, "c": 28.393}, "sites": [["Ba", "3a", 0, 0, 0], ["Ba", "3a", 0, 0, 0.1478], ["Ba", "3a", 0, 0, 0.4228], ["Ba", "3a", 0, 0, 0.576], ["Nb", "3a", 0, 0, 0.2854], ["Nb", "3a", 0, 0, 0.8642], ["Te", "3a", 0, 0, 0.7063], ["O", "9b", 0.161, 0.839, 0.7402], ["O", "9b", 0.1695, 0.8305, 0.5023], ["O", "9b", 0.1711, 0.8289, 0.9172], ["O", "9b", 0.1721, 0.8279, 0.3299]], "relaxed_in": "r²SCAN", "starting_structure": "a guess, made by putting other elements into another crystal's structure, and relaxing or resizing it with learned potentials"}, "ground_state": {"method": "r²SCAN", "program": "our DFT code", "energy_above_hull_meV_per_atom": 1, "magnetic_order": "none"}, "notes_on_the_results": {"notes": ["Charges from +1 to −5 were calculated, in a supercell of 57 atoms whose images lie 10.0 Å apart. There, at one mean-value k-point, away from Γ, VASP relaxed 49 defect structures with PBEsol, and then, with r²SCAN, the best at each charge that the defect held. A relaxation stops, often at its first step in the second functional, once it is predicted to gain under 4 meV more in the first or 8 meV in the second, and that gain is counted. One that runs out of steps may have up to 50 meV left. The size correction (after Kumagai and Oba) uses a static permittivity of 17 to 35 by axis. Of two sites it is on the one that is lowest at a charge of −5, by 5.85 eV in PBEsol. Its other charges were started only there, and on another site its levels may differ.", "VASP then ran HSE06 on eight of the defect's structures and on the perfect cell, with the atoms held. Those are the states that were stable in r²SCAN or might become so, and the hybrid hasn't tested any other charge. The valence-band top is the perfect cell's highest level, moved by r²SCAN's step from its k-point to the true top, and the gap of 4.4 eV is HSE06's by our DFT code. These values leave out spin–orbit coupling, which narrows the ground state's gap by 0.02 eV.", "As the Fermi level rises through the gap, the defect's charge goes from +1 to 0, then −2, then −5. (+1/0) lies 0.75 eV above the valence-band top and 3.68 eV below the conduction-band bottom. (0/−2) lies 1.57 eV above the valence-band top and 2.86 eV below the conduction-band bottom. It takes more than one electron at once (negative U), and there the charge −1 lies 0.26 eV higher. (−2/−5) lies 1.67 eV above the valence-band top and 2.76 eV below the conduction-band bottom. It takes more than one electron at once (negative U), and there the charge −3 lies 0.46 eV higher and −4 lies 0.82 eV higher.", "Counting from the valence-band top, the study from r²SCAN's energies, in the same gap, has (+1/0) at 0.68 eV; (0/−5) at 1.61 eV.", "At a charge of −5, its 6 nearest O (at first 1.90 to 2.14 Å away) move about 0.25 Å outwards. At a charge of −2, with one unpaired electron and 92% of the atoms' spin on two O, one O atom nearby moves 1.6 Å, and then has 1 O at 1.36 Å. At a charge of 0, with one unpaired electron and 90% of the atoms' spin on three O, one O atom nearby moves 1.6 Å, and then has 2 O at 1.36 Å. At a charge of +1, one O atom nearby moves 2.1 Å, into the empty site, and then has 1 O at 1.37 Å, while one other O atom moves 1.3 Å, and 4 atoms have between them formed 2 O–O bonds of 1.37 Å.", "At a charge of −2, HSE06 leaves a force of 1.6 eV/Å, net of any in the perfect cell, on an atom, so that state might gain up to some tenths of an eV by relaxing.", "At a charge of −3 or above, the vacancy's holes can bond the anions around it in many ways. So further starting structures brought those anions together, or moved one towards the empty site. The most promising new structures, if any, were also relaxed in r²SCAN, and count where it finds them clearly lower. A still lower one isn't ruled out. At a charge of −5 the correction for the cell's size is 1.7 eV. It takes the charge as a point, and hasn't been tested here at so high a charge, so what rests on that state is less sure than usual.", "The study in r²SCAN has these doubts, which the hybrid hasn't tested. With the Fermi level at the valence-band top, Te on Nb's site and a distant vacancy of Te together cost 2.2 eV less, so there this vacancy may turn into such a pair.", "In the study in r²SCAN, the last hole at a charge of +1 is bound hardly more deeply, if at all, than one that traps itself in the perfect crystal, which gains 0.74 eV with its self-interaction avoided. So it may belong or pass to the host, and that charge may not be stable. In such a compound of Nb, HSE06's gap may be too wide as well as too narrow, and the levels' depths err with it."], "on_the_method": {"known_error": "This sort of defect wasn't checked systematically, but donors' levels deeper than 0.1 eV were 0.3 eV from measured ones on average, and anion vacancies' 0.5 eV."}}, "run_times": {"this_property": ["Our DFT code, r²SCAN single point (19 atoms, 32 k-points): 12 s on 4 vCPUs (AMD EPYC).", "Our DFT code, HSE06 single point with band energies (19 atoms, 25 k-points, bands at 3 k-points): 44 s on 16 vCPUs (AMD EPYC).", "Our DFT code, r²SCAN single point with band energies (19 atoms, 64 k-points, bands at 4 k-points): 14 s on 4 vCPUs (AMD EPYC).", "Our DFT code, r²SCAN DFPT Γ-point phonons, permittivity and Born charges with their ground state (19 atoms, 32 k-points, further k-points of its own for the field's response): 43 s on 16 vCPUs (AMD EPYC).", "pydefect, finite-size charge corrections, 70 runs: 2 to 4 s each on 4 vCPUs, summing to 2.6 min.", "Its runs, timed or not, include those on the perfect crystal, and the semilocal search for the defect's structures."]}}